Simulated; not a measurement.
{"formula": "FePdPtAu", "space_group": "P4mm", "property": "relaxed structure and formation energy", "method": {"name": "r²SCAN", "program": "dft", "known_error": "On magnetic metals in our tests, it missed measured formation enthalpies by 0.08 eV per atom and volumes by 2% on average. Its competing phases and elements may have used any of our builds. Put on one zero, their energies agreed within 0.13 meV per atom in nine of ten, but about one magnetic run in fifty ended in another state."}, "notes": ["A learned potential took the relaxation's first steps, and DFT finished it. No distortion of lower symmetry was looked for, except any that an order of spins or orbitals brings, so the crystal may be unstable against one.", "The values with spin–orbit coupling rest on a further run, with no atom moved and the spins started along c. All the others leave it out.", "The hull is built from a list of measured and predicted phases of these elements, in the same method. Most of those were relaxed by a learned potential and then loosely by DFT, which in a few left the potential's cell as it was.", "In our tests the cohesive energies of 22 transition metals missed by 0.4 eV per atom on average, and a compound carries its elements' errors in proportion.", "The states at the Fermi level are averaged over about 0.1 eV.", "Our list of phases has no other structure of this formula, so none was compared.", "r²SCAN puts the magnetic metals Cr, Fe and Co too low in energy beside many of their compounds, so one that has been made can seem unstable, most of all where that element is among its competing phases. In our tests, the formation energies of CoSb, Co₂P, Zr₂Co, HfCo₂, FeGe, FeSi and Cr₃Si lay about 0.1 to 0.2 eV per atom above measured ones, but those of Pt's alloys with Cr or Fe (CrPt₃, FePt, FePt₃ and Fe₃Pt) lay about as far below.", "r²SCAN can give a metal moments that are too large, or that the real one lacks, and can choose the wrong order."], "structure": {"cell": {"a": 2.878, "c": 7.334}, "sites": [["Fe", "1a", 0, 0, 0], ["Pd", "1b", 0.5, 0.5, 0.2243], ["Pt", "1b", 0.5, 0.5, 0.7809], ["Au", "1a", 0, 0, 0.4984]], "relaxed_in": "r²SCAN", "before_relaxation": {"source": "a calculated one from the Alexandria database", "space_group": "P4mm", "cell": {"a": 2.815, "c": 7.77}, "sites": [["Fe", "1a", 0, 0, 0], ["Pd", "1b", 0.5, 0.5, 0.2263], ["Pt", "1b", 0.5, 0.5, 0.7772], ["Au", "1a", 0, 0, 0.4983]]}}, "values": {"formation_energy_eV_per_atom": -0.183, "energy_above_hull_meV_per_atom": 43, "cohesive_energy_eV_per_atom": 4.65, "band_gap_eV": 0.0, "states_at_fermi_level_per_eV_per_atom": 0.46, "unenhanced_sommerfeld_coefficient_mJ_per_K2_per_mol_of_atoms": 1.08, "density_g_per_cm3": 15.15, "volume_Å3_per_atom": 15.19, "magnetic_order": "ferromagnetic", "kind_of_order_is_decided_in_this_method": true, "net_moment_μB_per_formula_unit": 3.96, "formation_energy_with_spin_orbit_eV_per_atom": -0.174, "band_gap_with_spin_orbit_eV": 0.0, "states_at_fermi_level_with_spin_orbit_per_eV_per_atom": 0.48, "dimensions_of_bonding": 3, "is_polar": true, "nearest_neighbours_Å": {"Fe–Pt": 2.59, "Fe–Pd": 2.62, "Pd–Au": 2.86}, "neighbours": {"Fe": "4 Pt at 2.59 Å, 4 Pd at 2.62 Å and 4 Fe at 2.88 Å [distorted cuboctahedron]", "Pd": "4 Fe at 2.62 Å, 4 Au at 2.86 Å and 4 Pd at 2.88 Å", "Pt": "4 Fe at 2.59 Å, 4 Pt at 2.88 Å and 4 Au at 2.90 Å", "Au": "4 Pd at 2.86 Å, 4 Au at 2.88 Å and 4 Pt at 2.90 Å [cuboctahedron]"}, "shortest_distances_of_other_pairs_Å": {"Pd–Pt": 3.25, "Fe–Au": 3.66}, "lowest_mixture_of_other_formulas": [{"formula": "PdAu", "space_group": "I4_1/amd", "share_of_atoms": 0.5, "formation_energy_eV_per_atom": -0.111, "structure_is_from": "our own calculations"}, {"formula": "FePt", "space_group": "P4/mmm", "share_of_atoms": 0.5, "formation_energy_eV_per_atom": -0.341, "structure_is_from": "the Materials Project"}], "energy_above_that_mixture_meV_per_atom": 43}, "notes_on_the_results": {"notes": ["The formation energy is relative to ferromagnetic bcc Fe, fcc Pd (ferromagnetic in r²SCAN, unlike the real metal; the moments lower that metal by about 10 meV per Pd atom), fcc Pt and fcc Au."]}, "run_times": {"relaxation_and_ground_state": ["The learned potential PET-OMat, first guess at the structure, which DFT may not use (4 atoms): 11 s on 4 vCPUs (AMD EPYC).", "r²SCAN single point, 12 runs: from 8 s (4 atoms, 128 k-points, spin-polarised) to 52 s (16 atoms, 144 k-points, spin-polarised, light settings) on 4 vCPUs (AMD EPYC), summing to 4.3 min.", "r²SCAN single point, 3 runs (spin-polarised): from 17 s (16 atoms, 144 k-points, light settings) to 27 s (16 atoms, 180 k-points, light settings) on 16 vCPUs (AMD EPYC), summing to 67 s.", "r²SCAN relaxation (4 atoms, 588 k-points, spin-polarised, 8 steps): 21 s on 4 vCPUs (AMD EPYC).", "r²SCAN relaxation, 3 runs (spin-polarised): from 25 s (8 atoms, 300 k-points, 7 steps) to 31 s (8 atoms, 864 k-points, 5 steps) on 16 vCPUs (AMD EPYC), summing to 83 s.", "r²SCAN single point with band energies (4 atoms, 3,468 k-points, bands at 329 k-points, spin-polarised): 25 s on 16 vCPUs (AMD EPYC).", "r²SCAN single point with density of states (4 atoms, 2,250 k-points, spin-polarised): 40 s on 4 vCPUs (AMD EPYC).", "r²SCAN+SOC single point with density of states (4 atoms, 2,250 k-points): 29 s on 16 vCPUs (AMD EPYC).", "Together these used 77 vCPU-minutes."]}}